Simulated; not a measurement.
{"formula": "Pd2PtCd", "space_group": "Cmmm", "property": "Bader charges", "method": {"name": "r²SCAN, with Bader's analysis of the density", "program": "our DFT code", "known_error": "In our tests on over 100 crystals, our DFT code's and VASP's mean charges of an element differed by 0.01 e in the median, and by about 0.3 e at most, in perchlorates, where our DFT code's match a calculation with all the electrons."}, "notes": ["A Bader charge is not an oxidation state: in a salt it's usually smaller, and in an alloy it also counts how the atoms share the space.", "Our own script averages the atoms' charges, and gives any maximum of the density on a bond between two like atoms of a non-metal or metalloid to those atoms.", "Electrons between the atoms, as in an electride, count as an atom's unless the density has a maximum there.", "The values leave out spin–orbit coupling."], "structure": {"cell": {"a": 5.853, "b": 7.571, "c": 2.859}, "sites": [["Pd", "4e", 0.25, 0.25, 0], ["Pt", "2c", 0.5, 0, 0.5], ["Cd", "2d", 0, 0, 0.5]], "relaxed_in": "r²SCAN", "starting_structure": "a calculated one from the Alexandria database"}, "values": {"mean_charges_e": {"Pd": -0.12, "Pt": -0.31, "Cd": 0.56}, "mean_basin_volumes_Å3": {"Pd": 15.6, "Pt": 17.8, "Cd": 14.4}}, "ground_state": {"method": "r²SCAN", "program": "our DFT code", "energy_above_hull_meV_per_atom": 7, "magnetic_order": "none"}, "run_times": {"this_property": ["Our DFT code, r²SCAN single point with Bader charges (4 atoms, 3,264 k-points): 16 s on 4 vCPUs (AMD EPYC)."]}}